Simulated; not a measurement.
{"material": "amorphous SiO₂/largely crystalline HfO₂ with an oxide layer of 75% Pa and 25% Eu", "family": "dipole layers between amorphous silica and largely crystalline hafnia", "design": {"dopant": "Pa", "codopant": "Eu", "share": 25}, "added_cations_1e14_per_cm2": {"Eu": 1.81, "Pa": 5.44}, "method": "Learned potentials made this structure. NEP89 quenched the two films, and PET-MAD relaxed them, and then, with every mass set to 25 u, melted the middle of the stack at 5000 K, held it at 3200 K for 4.5 ps, cooled it to 1400 K in 9 ps and then to 100 K, and relaxed it. r²SCAN in VASP at 420 eV (PAW, Γ point, dipole correction) then relaxed it for up to 12 steps, towards 0.12 eV/Å. Atoms tagged 0 stayed where the potentials put them, and those tagged 2 moved as one body. A threshold shift is the vacuum step of a blank, which is the same stack with a layer of HfO₂, less this stack's. The learned potential is poor for open 4f shells, so it melted Y in place of Eu, and only the DFT relaxation tells the two apart. There Eu is trivalent, with its 4f electrons held in the core, so their levels are left out of the gap. Our DFT code has no PAW file of Eu, Gd or Yb with 4f in the core, so VASP calculated these cells. The undoped ones are our DFT code's.", "check_against_measurements": "This method missed its check: for six elements, differences between mean shifts were 0.32 V off, where 0.25 was allowed and predicting no change gives 0.44. That supports a large change's direction, and not its size. The other quantities are unchecked. No measured shift was compared for Eu. No measured shift was compared for Pa.", "limits": "There is no silicon channel, gate metal or fixed charge, and the layer was put at the interface by hand. The potentials have no explicit long-range electrostatics. PET-MAD's energies favour large dipoles more than r²SCAN's do, so it probably exaggerates differences between layers. The slab's free faces can set its gap. The melt's height is fixed by an assumed volume for each oxide, which the added thickness mostly repeats.", "note": "This is one small glass. Its step scatters from glass to glass by 0.6 to 1.2 V, depending on the layer, so only the mean of many is a prediction. A state's shares are of its weight inside VASP's PAW spheres, and another division would give other shares.", "zero_of_the_shifts": "The blank only adds HfO₂ to HfO₂, which should shift nothing, yet its vacuum step lies 0.26 ± 0.05 V from that of the stack with no layer, for an unknown cause. So the zero of these shifts is unsure by about that much, and those from the blank were mostly more negative than the measured ones.", "threshold_shift_of_all_cells_V": {"mean": -0.34, "standard_error": 0.055, "cells": 128, "mean_from_the_stack_with_no_layer": -0.075}, "r2SCAN": {"vacuum_step_hafnia_less_silica_eV": -1.197, "slab_gap_eV": 2.691, "highest_filled_state_shares": {"O": 0.91, "Si": 0.0, "Hf": 0.03, "Pa": 0.03, "Eu": 0.02}, "lowest_empty_state_shares": {"O": 0.02, "Si": 0.0, "Hf": 0.01, "Pa": 0.97, "Eu": 0.0}, "threshold_shift_V": 0.052, "largest_force_left_eV_per_angstrom": 0.092, "dopants": {"Eu": {"effective_coordination_number": 4.66, "oxygen_bond_angstrom": 2.241, "share_of_its_oxygens_on_Si": 0.4, "share_of_its_oxygens_on_Hf": 0.6}, "Pa": {"effective_coordination_number": 4.86, "oxygen_bond_angstrom": 2.157, "share_of_its_oxygens_on_Si": 0.19, "share_of_its_oxygens_on_Hf": 0.78}}, "Si_O_Si_bridges": 40, "oxygens_on_one_Si": 16, "O_O_bonds": 0}, "structure_from_the_learned_potentials": {"cell_angstrom": [10.5, 10.5, 30.0], "elements": "O O O O O O O O O Si O O Si Si O Si Si Si O O O O O O O Si O O O O O Si O O O O O O O O O O Si Si Si O Si O O O Si O O O Si Si O O Si Si Si O Si O Si Si O O Si O Si Si O Hf O O Hf Hf Hf O O Hf Hf O O O O Hf O O O O Hf Hf Hf Hf Hf O O O O Hf Hf O O O Hf O Hf O O O Hf Hf O O Hf O O Hf O Hf O O O Hf Hf O O O O O O Hf O O O O O O O O O O O O O Pa O O Eu O O O Eu O Pa O O O O O O Pa Pa Pa O O O Pa", "tags": "01101110110101000101001000100111001000011100110111111101000100000100111121112212122111121122111111222112222212221121222222121221111122122212111111111111111111111111111111", "positions_angstrom": [[2.528, 2.356, 7.99], [0.162, 0.089, 10.772], [8.45, 9.481, 10.949], [9.384, 2.866, 5.717], [1.428, 5.407, 14.101], [8.321, 7.733, 17.22], [8.097, 2.422, 13.209], [5.701, 1.542, 8.375], [4.083, 1.629, 10.412], [1.751, 7.744, 10.194], [9.777, 0.232, 5.987], [4.984, 3.965, 17.749], [1.121, 2.605, 8.764], [9.011, 6.968, 15.979], [4.651, 5.591, 5.447], [5.046, 5.304, 8.602], [5.757, 1.38, 6.762], [9.782, 9.458, 10.015], [10.267, 6.33, 7.803], [2.068, 2.588, 16.84], [6.161, 8.542, 8.105], [0.676, 4.146, 8.607], [1.86, 6.169, 18.234], [8.3, 8.687, 6.435], [2.06, 7.514, 8.588], [2.782, 2.344, 6.371], [0.707, 9.421, 13.275], [6.246, 7.569, 5.662], [6.214, 5.723, 7.57], [7.066, 7.406, 10.401], [1.883, 6.562, 11.276], [4.276, 2.591, 13.476], [2.756, 3.814, 5.683], [6.211, 10.37, 6.288], [6.589, 2.351, 10.948], [10.495, 1.789, 7.922], [9.468, 9.701, 8.441], [2.093, 6.323, 6.278], [4.251, 1.66, 6.149], [1.458, 2.454, 10.326], [10.254, 3.874, 12.604], [5.268, 9.227, 10.407], [6.706, 8.83, 6.608], [8.045, 3.649, 6.304], [0.536, 9.045, 14.898], [8.08, 0.441, 18.277], [3.29, 5.213, 6.266], [6.664, 8.365, 12.872], [9.91, 2.927, 15.11], [4.813, 6.655, 9.479], [2.724, 2.132, 11.23], [5.308, 3.967, 9.484], [10.431, 1.327, 13.118], [3.224, 3.174, 12.316], [1.117, 7.121, 7.317], [6.981, 3.212, 12.322], [1.428, 1.684, 5.722], [7.371, 4.934, 5.475], [9.78, 4.975, 8.569], [9.697, 2.714, 13.494], [6.162, 5.963, 5.964], [6.855, 2.518, 6.327], [9.676, 9.382, 6.87], [8.59, 4.231, 7.743], [10.389, 1.69, 6.291], [5.799, 7.962, 9.563], [3.717, 4.89, 7.796], [0.492, 8.458, 6.625], [0.686, 0.216, 12.302], [9.333, 5.274, 10.04], [5.468, 2.379, 9.76], [7.738, 8.222, 11.648], [3.438, 9.003, 24.553], [6.955, 6.303, 13.367], [4.161, 1.162, 18.197], [10.13, 5.801, 16.323], [1.689, 2.603, 24.122], [1.69, 7.852, 24.12], [8.76, 0.496, 20.266], [6.941, 6.562, 24.489], [1.493, 0.802, 19.042], [3.438, 5.188, 23.022], [5.19, 7.851, 24.121], [2.355, 9.073, 18.05], [6.888, 5.019, 20.856], [9.734, 8.116, 15.062], [5.99, 1.683, 15.804], [10.443, 10.438, 23.022], [2.929, 7.809, 20.407], [10.269, 5.379, 20.975], [10.437, 3.753, 24.546], [5.188, 9.318, 22.733], [1.642, 5.918, 20.201], [5.041, 0.932, 20.046], [3.269, 7.28, 17.388], [2.122, 0.461, 17.132], [7.317, 8.982, 18.358], [4.711, 6.736, 18.635], [10.44, 6.564, 24.489], [3.441, 1.313, 24.495], [1.69, 4.067, 22.731], [3.992, 9.966, 11.667], [1.68, 9.387, 20.031], [8.692, 9.322, 22.729], [1.692, 1.34, 22.541], [8.693, 6.593, 22.535], [8.689, 2.601, 24.115], [10.44, 9.005, 24.547], [1.676, 2.217, 20.457], [6.937, 3.751, 24.542], [5.186, 1.339, 22.535], [6.941, 1.312, 24.486], [9.059, 7.084, 20.426], [4.378, 2.513, 16.702], [5.189, 6.59, 22.537], [0.465, 7.726, 20.188], [5.188, 2.602, 24.116], [8.689, 4.07, 22.728], [8.695, 1.342, 22.533], [10.439, 5.187, 23.02], [1.692, 6.589, 22.537], [6.94, 10.435, 23.02], [8.771, 5.744, 18.985], [3.44, 3.754, 24.548], [2.564, 9.039, 10.687], [6.939, 5.187, 23.02], [3.44, 10.436, 23.026], [3.596, 0.291, 15.77], [8.321, 3.13, 17.49], [6.898, 0.1, 20.939], [3.498, 5.402, 20.948], [3.665, 2.456, 20.493], [1.692, 9.316, 22.729], [8.691, 7.854, 24.117], [8.056, 0.117, 15.011], [3.439, 6.562, 24.492], [10.44, 1.312, 24.492], [5.187, 4.068, 22.726], [0.129, 10.47, 20.976], [6.94, 9.003, 24.546], [6.502, 2.504, 19.832], [9.714, 2.332, 20.084], [3.617, 3.06, 14.844], [3.928, 8.86, 13.256], [3.4, 10.324, 20.891], [7.011, 7.601, 20.08], [5.403, 9.47, 19.214], [3.18, 6.867, 14.055], [4.381, 7.946, 15.691], [8.701, 7.137, 12.384], [4.929, 4.203, 19.843], [2.253, 0.762, 12.037], [6.246, 9.551, 16.686], [3.061, 5.705, 16.018], [10.34, 5.787, 11.783], [1.494, 3.931, 19.677], [8.175, 1.554, 16.226], [4.608, 0.974, 13.176], [5.678, 3.328, 13.261], [8.904, 9.056, 19.673], [7.844, 6.266, 15.071], [0.104, 8.073, 10.228], [7.416, 4.756, 12.19], [1.237, 4.478, 15.946], [5.317, 9.918, 15.0], [8.3, 3.862, 19.638], [1.8, 8.056, 15.2], [0.628, 10.324, 15.912], [4.948, 6.072, 13.472], [4.978, 7.787, 20.477]]}, "structure_after_r2SCAN": {"cell_angstrom": [10.5, 10.5, 30.0], "elements": "O O O O O O O O O Si O O Si Si O Si Si Si O O O O O O O Si O O O O O Si O O O O O O O O O O Si Si Si O Si O O O Si O O O Si Si O O Si Si Si O Si O Si Si O O Si O Si Si O Hf O O Hf Hf Hf O O Hf Hf O O O O Hf O O O O Hf Hf Hf Hf Hf O O O O Hf Hf O O O Hf O Hf O O O Hf Hf O O Hf O O Hf O Hf O O O Hf Hf O O O O O O Hf O O O O O O O O O O O O O Pa O O Eu O O O Eu O Pa O O O O O O Pa Pa Pa O O O Pa", "tags": "01101110110101000101001000100111001000011100110111111101000100000100111121112212122111121122111111222112222212221121222222121221111122122212111111111111111111111111111111", "positions_angstrom": [[2.528, 2.356, 7.99], [0.155, 0.061, 10.753], [8.439, 9.447, 10.956], [9.384, 2.866, 5.717], [1.356, 5.299, 13.899], [8.285, 7.436, 17.086], [8.159, 2.347, 13.206], [5.701, 1.542, 8.375], [4.069, 1.585, 10.366], [1.735, 7.769, 10.181], [9.777, 0.232, 5.987], [4.852, 3.69, 17.515], [1.121, 2.605, 8.764], [8.946, 6.725, 15.81], [4.651, 5.591, 5.447], [5.046, 5.304, 8.602], [5.757, 1.38, 6.762], [9.766, 9.432, 10.009], [10.267, 6.33, 7.803], [2.048, 2.296, 16.638], [6.161, 8.542, 8.105], [0.676, 4.146, 8.607], [1.757, 5.748, 17.788], [8.3, 8.687, 6.435], [2.06, 7.514, 8.588], [2.782, 2.344, 6.371], [0.73, 9.228, 13.161], [6.246, 7.569, 5.662], [6.214, 5.723, 7.57], [7.05, 7.375, 10.4], [1.933, 6.642, 11.337], [4.335, 2.49, 13.374], [2.756, 3.814, 5.683], [6.211, 10.37, 6.288], [6.605, 2.288, 10.921], [10.495, 1.789, 7.922], [9.468, 9.701, 8.441], [2.093, 6.323, 6.278], [4.251, 1.66, 6.149], [1.454, 2.42, 10.312], [10.359, 3.601, 12.358], [5.274, 9.216, 10.382], [6.706, 8.83, 6.608], [8.045, 3.649, 6.304], [0.486, 8.823, 14.776], [7.986, 0.048, 18.02], [3.29, 5.213, 6.266], [6.601, 8.32, 12.856], [10.078, 2.891, 14.981], [4.794, 6.655, 9.475], [2.717, 2.091, 11.199], [5.306, 3.961, 9.491], [10.382, 1.096, 13.187], [3.305, 3.142, 12.233], [1.117, 7.121, 7.317], [7.046, 3.115, 12.292], [1.428, 1.684, 5.722], [7.371, 4.934, 5.475], [9.78, 4.975, 8.569], [9.786, 2.584, 13.397], [6.162, 5.963, 5.964], [6.855, 2.518, 6.327], [9.676, 9.382, 6.87], [8.59, 4.231, 7.743], [10.389, 1.69, 6.291], [5.798, 7.946, 9.549], [3.717, 4.89, 7.796], [0.492, 8.458, 6.625], [0.698, 0.099, 12.278], [9.351, 5.281, 10.042], [5.462, 2.367, 9.752], [7.711, 8.195, 11.653], [3.22, 8.54, 24.217], [6.874, 6.183, 13.226], [4.024, 0.86, 18.019], [10.079, 5.574, 16.083], [1.471, 2.14, 23.787], [1.472, 7.389, 23.785], [8.562, 0.105, 20.01], [6.723, 6.1, 24.154], [1.354, 0.455, 18.819], [3.22, 4.725, 22.687], [4.971, 7.388, 23.786], [2.19, 8.779, 17.773], [6.756, 4.588, 20.581], [9.664, 7.91, 14.916], [5.984, 1.388, 15.728], [10.225, 9.975, 22.686], [2.663, 7.351, 19.99], [10.051, 4.942, 20.626], [10.219, 3.29, 24.211], [4.97, 8.855, 22.398], [1.434, 5.535, 19.805], [4.873, 0.529, 19.833], [3.124, 7.065, 17.022], [2.065, 0.227, 16.928], [7.133, 8.624, 18.146], [4.539, 6.531, 18.29], [10.222, 6.101, 24.153], [3.222, 0.85, 24.16], [1.472, 3.604, 22.395], [3.965, 9.957, 11.572], [1.474, 8.984, 19.718], [8.474, 8.859, 22.394], [1.473, 0.878, 22.205], [8.474, 6.13, 22.199], [8.471, 2.138, 23.78], [10.222, 8.542, 24.211], [1.436, 1.891, 20.188], [6.718, 3.288, 24.206], [4.968, 0.876, 22.199], [6.722, 0.849, 24.15], [8.819, 6.691, 20.111], [4.313, 2.193, 16.519], [4.971, 6.127, 22.202], [0.231, 7.294, 19.765], [4.97, 2.139, 23.78], [8.471, 3.607, 22.392], [8.477, 0.879, 22.198], [10.221, 4.724, 22.685], [1.474, 6.126, 22.202], [6.722, 9.972, 22.684], [8.515, 5.335, 18.69], [3.221, 3.291, 24.213], [2.517, 9.111, 10.583], [6.72, 4.724, 22.685], [3.221, 9.973, 22.691], [3.574, 0.06, 15.593], [8.295, 2.736, 17.323], [6.695, -0.369, 20.64], [3.238, 4.999, 20.628], [3.437, 2.01, 20.291], [1.474, 8.853, 22.393], [8.473, 7.391, 23.782], [7.806, -0.13, 14.712], [3.221, 6.099, 24.157], [10.222, 0.849, 24.157], [4.969, 3.605, 22.391], [-0.086, 10.005, 20.661], [6.722, 8.54, 24.21], [6.41, 2.057, 19.61], [9.618, 1.926, 19.917], [3.616, 2.881, 14.728], [3.875, 8.751, 13.072], [3.26, 9.79, 20.588], [6.76, 7.194, 19.781], [5.204, 9.119, 18.923], [3.078, 6.719, 13.732], [4.305, 7.751, 15.408], [8.633, 7.075, 12.376], [4.769, 3.771, 19.641], [2.233, 0.746, 12.048], [6.22, 9.193, 16.446], [3.072, 5.518, 15.644], [10.343, 5.695, 11.87], [1.304, 3.563, 19.294], [8.146, 1.223, 16.014], [4.652, 0.887, 13.04], [5.749, 3.229, 13.248], [8.665, 8.662, 19.498], [7.736, 6.064, 14.928], [0.089, 8.043, 10.216], [7.494, 4.65, 12.13], [1.26, 4.311, 15.822], [5.319, 9.673, 14.78], [8.228, 3.468, 19.434], [1.754, 7.854, 15.118], [0.504, 10.129, 15.753], [4.888, 5.968, 13.176], [4.728, 7.451, 20.174]]}, "run_times": ["melt and quench of 2 cells with the learned potential PET-MAD, 64 runs (170 atoms): 2,748 to 5,863 s each on 4 vCPUs (AMD EPYC, Intel Xeon).", "r²SCAN relaxation in VASP, 128 runs (170 atoms): 1,240 to 6,112 s each on 16 vCPUs (AMD EPYC, Intel Xeon).", "HSE06 single point in VASP, 4 runs (170 atoms): 1,778 to 3,280 s each on 16 vCPUs (AMD EPYC)."]}